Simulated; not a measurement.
{"formula": "K4CdAs2", "space_group": "R-3m", "property": "dielectric response", "method": {"name": "r²SCAN perturbation theory for the field, and r²SCAN+rVV10 finite displacements for the vibrations, at 0 K", "program": "dft", "known_error": "In our tests against measurements, in r²SCAN, electronic permittivities of main-group and closed-shell compounds were typically 4% too high (65 crystals), and static ones under 20 were 4% off (85, mostly measured at room temperature)."}, "notes": ["In our tests on crystals that have gaps under 1.5 eV and no Pb or Bi, the electronic permittivity was up to 40% off.", "The indices and the reflectance, at normal incidence, hold well below the gap and above the vibrations, and the polarisability is by Clausius and Mossotti's relation. A single permittivity is a mean over directions, and the single index and the reflectance follow from the mean electronic permittivity. The principal indices are listed lowest first, and the birefringence is their spread.", "Tensors have x along a and y in the plane of a and b, and a Born tensor is that of the atom at its site's listed position, with a row for each direction of the field. An element's sites are numbered in the structure's order.", "The listed frequencies are harmonic, at Γ and transverse, with each degenerate set given once. Stability away from Γ wasn't calculated."], "caution": "Some of these results are doubtful; see the notes after them.", "structure": {"cell": {"a": 5.74, "c": 27.667}, "sites": [["K", "6c", 0, 0, 0.208], ["K", "6c", 0, 0, 0.391], ["Cd", "3a", 0, 0, 0], ["As", "6c", 0, 0, 0.0895]], "relaxed_in": "r²SCAN+rVV10", "starting_structure": "a measured one from the Crystallography Open Database"}, "values": {"static_permittivity": 7.72, "electronic_permittivity": 4.74, "ionic_permittivity": 2.99, "refractive_index": 2.18, "principal_refractive_indices": [2.03, 2.03, 2.443], "birefringence": 0.413, "reflectance_below_the_gap": 0.137, "electronic_polarisability_Å3_per_formula_unit": 34.8, "static_permittivity_tensor": [[6.37, 0, 0], [0, 6.37, 0], [0, 0, 10.4]], "electronic_permittivity_tensor": [[4.12, 0, 0], [0, 4.12, 0], [0, 0, 5.97]], "born_charges_e": [{"site": "K1", "mean": 1.02, "tensor": [[0.87, 0, 0], [0, 0.87, 0], [0, 0, 1.32]]}, {"site": "K2", "mean": 0.92, "tensor": [[1.03, 0, 0], [0, 1.03, 0], [0, 0, 0.7]]}, {"site": "Cd", "mean": 0.33, "tensor": [[-0.54, 0, 0], [0, -0.54, 0], [0, 0, 2.07]]}, {"site": "As", "mean": -2.11, "tensor": [[-1.63, 0, 0], [0, -1.63, 0], [0, 0, -3.06]]}], "infrared_active_frequencies_cm-1": [67, 75, 110, 117, 124, 261], "permittivity_that_each_adds": [0.78, 0.07, 0.49, 0.48, 0.94, 0.22], "other_optical_frequencies_cm-1": [38, 73, 112, 116, 128, 200], "highest_polar_longitudinal_frequency_cm-1": 276}, "ground_state": {"method": "r²SCAN+rVV10", "program": "dft", "energy_above_hull_meV_per_atom": 0, "magnetic_order": "none"}, "notes_on_the_results": {"notes": ["The least direct gap is only 1.05 eV in r²SCAN+rVV10, whose gaps are usually too narrow, so the electronic permittivity and the figures that grow with it may be too large. In our tests r²SCAN's ε∞ was 7% above measurement in GaAs, but 29% in Cu₂O, whose band edge has d states.", "Of the 2.99 that the ions add to the mean permittivity, 0.94 comes from the vibration at 124 cm⁻¹ (kinetic energy 72% K and 26% As), 0.78 from that at 67 cm⁻¹ (78% K, 11% As and 11% Cd) and 0.49 from that at 110 cm⁻¹ (71% K and 26% As). The polar vibrations' mean frequency, weighted by what each adds and taken over inverse squares, is 95 cm⁻¹.", "The lowest optical vibration's kinetic energy is 65% As and 35% K, and the highest one's 55% Cd and 45% As.", "The structure's symmetry forbids piezoelectricity.", "The remaining notes are on the crystal's structure and ground state.", "At its size, the gap in r²SCAN+rVV10 is typically 20 to 40% too narrow, by our tests, and can be under half the real one."]}, "run_times": {"this_property": ["r²SCAN+rVV10 finite-difference Γ-point phonons with their ground state (7 atoms, 108 k-points): 28 s on 16 vCPUs (AMD EPYC).", "r²SCAN DFPT permittivity and Born charges with their ground state (7 atoms, 108 k-points, further k-points of its own for the field's response): 26 s on 16 vCPUs (AMD EPYC).", "Together these used 14 vCPU-minutes."]}}